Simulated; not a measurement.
{"formula": "TmMnGe", "space_group": "P-62m", "property": "relaxed structure and formation energy", "method": {"name": "r²SCAN", "program": "our DFT code", "known_error": "On magnetic metals in our tests, it missed measured formation enthalpies by 0.08 eV per atom and volumes by 2% on average. Its competing phases and elements may have used one too. Put on one zero, their energies agreed within 0.13 meV per atom in nine of ten, but about one magnetic run in fifty ended in another state."}, "notes": ["A learned potential took the relaxation's first steps, and DFT finished it. No distortion of lower symmetry was looked for, except any that an order of spins or orbitals brings, so the crystal may be unstable against one.", "The hull is built from a list of measured and predicted phases of these elements, in the same method. Most of those were relaxed by a learned potential and then loosely by DFT, which in a few left the potential's cell as it was.", "The states at the Fermi level are averaged over about 0.1 eV.", "A label such as Ge1 counts that element's sites, in the structure's order.", "A real form can lie above another if it is made at high pressure or temperature. DFT can also misrank two forms, as r²SCAN puts rutile above anatase, and hcp Co above bcc.", "Tm is calculated as trivalent, with its 4f electrons held in the core, so their moment and levels are left out. Its PAW file is pslibrary's, regenerated with an added f projector that was set by agreement with VASP.", "Holding 4f in the core leaves false steps in formation energy from one lanthanide to the next. The energy above the hull mostly cancels these steps. A frozen 4f shell overstates the lanthanides' contraction. In our r²SCAN tests against measured cells, insulators' volumes were typically 2% too large with Pr or Nd and 1 to 2% too small with Dy to Tm, against 0.5% too large with Y, La or Lu.", "r²SCAN can give a metal moments that are too large, or that the real one lacks, and can choose the wrong order.", "r²SCAN's large moments on Mn made several metals' volumes over 5% too large in our tests."], "caution": "Some of these results are doubtful; see the notes after them.", "values": {"formation_energy_eV_per_atom": -0.697, "energy_above_hull_meV_per_atom": 13, "band_gap_eV": 0.0, "states_at_fermi_level_per_eV_per_atom": 0.71, "unenhanced_sommerfeld_coefficient_mJ_per_K2_per_mol_of_atoms": 1.67, "density_g_per_cm3": 8.6, "volume_Å3_per_atom": 19.08, "magnetic_order_without_4f_moments": "antiferromagnetic", "kind_of_order_is_decided_in_this_method": true, "net_moment_without_4f_moments_μB_per_formula_unit": 0.0, "dimensions_of_bonding": 3, "is_polar": false, "nearest_neighbours_Å": {"Mn–Ge": 2.63, "Tm–Ge": 2.89}, "neighbours": {"Tm": "5 Ge (1 at 2.89 and 4 at 2.93 Å), 6 Mn (2 at 3.16 and 4 at 3.24 Å) and 4 Tm at 3.62 Å", "Mn": "4 Ge (2 at 2.63 and 2 at 2.71 Å), 2 Mn at 2.86 Å and 6 Tm (2 at 3.16 and 4 at 3.24 Å)", "Ge1": "6 Mn at 2.63 Å and 3 Tm at 2.89 Å", "Ge2": "3 Mn at 2.71 Å and 6 Tm at 2.93 Å"}, "lowest_mixture_of_other_formulas": [{"formula": "Tm3Mn2Ge3", "space_group": "Cmcm", "share_of_atoms": 0.889, "formation_energy_eV_per_atom": -0.78, "structure_is_by_analogy": true}, {"formula": "Mn", "share_of_atoms": 0.111}], "energy_above_that_mixture_meV_per_atom": -4}, "measured": ["Measured at an unlisted temperature: a = 6.918 Å and c = 4.128 Å (Klosek et al., Journal of Magnetism and Magnetic Materials 256, 69, 2003; COD 1533948). The relaxed volume is 0.4% larger. In the measured cell, the relaxed fractional coordinates put every atom within 0.04 Å of its measured place.", "Measured: volume 19.01 Å³/atom (diffraction)."], "structure": {"cell": {"a": 6.958, "c": 4.096}, "sites": [["Tm", "3f", 0.416, 0, 0], ["Mn", "3g", 0.7626, 0, 0.5], ["Ge", "1a", 0, 0, 0], ["Ge", "2d", "1/3", "2/3", 0.5]], "relaxed_in": "r²SCAN", "before_relaxation": {"source": "a measured one from the Crystallography Open Database", "space_group": "P-62m", "cell": {"a": 6.918, "c": 4.128}, "sites": [["Tm", "3f", 0.4182, 0, 0], ["Mn", "3g", 0.7672, 0, 0.5], ["Ge", "1a", 0, 0, 0], ["Ge", "2d", "1/3", "2/3", 0.5]]}}, "notes_on_the_results": {"notes": ["The formation energy is relative to hcp Tm (taken without spin, though weak 5d moments would lower it by about 25 meV per atom), antiferromagnetic δ-Mn (lower in r²SCAN than its usual form) and diamond Ge.", "The crystal lies 13 meV per atom above another structure of this formula, a measured one (COD 1533959) in space group Pnma. That structure has a formation energy of −0.710 eV per atom and 19.0 Å³ per atom, and is listed with 12 atoms in its primitive cell. On its own mesh of k-points, that structure's gap is zero in r²SCAN.", "The relaxed crystal is itself among the listed phases, one from the Materials Project, and the Materials Project or the COD lists a sample in its space group.", "In its magnetic order, a distortion strains the crystal by up to 1.4% and shifts atoms by up to 0.04 Å, which is averaged out in the structure that is given."]}, "run_times": {"relaxation_and_ground_state": ["The learned potential PET-OMat, first guess at the structure, which DFT may not use (9 atoms): 10 s on 4 vCPUs (AMD EPYC).", "Our DFT code, r²SCAN single point, 5 runs (9 atoms, spin-polarised): from 22 s (96 k-points) to 52 s (576 k-points) on 4 vCPUs (AMD EPYC), summing to 3.0 min.", "Our DFT code, r²SCAN single point, 11 runs (spin-polarised): from 16 s (18 atoms, 180 k-points, light settings) to 60 s (18 atoms, 288 k-points) on 16 vCPUs, summing to 6.3 min.", "Our DFT code, r²SCAN relaxation, 4 runs (spin-polarised): from 23 s (9 atoms, 324 k-points, 6 steps) to 2.0 min (18 atoms, 135 k-points, 7 steps) on 16 vCPUs (AMD EPYC), summing to 3.9 min.", "Our DFT code, r²SCAN single point with band energies (18 atoms, 288 k-points, bands at 207 k-points, spin-polarised): 2.3 min on 16 vCPUs (AMD EPYC).", "Together these used 3.5 vCPU-hours."]}}